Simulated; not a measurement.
{"formula": "BaMoO4", "space_group": "C2/m", "property": "spin–orbit splittings at the band edges", "method": {"name": "r²SCAN with spin–orbit coupling", "program": "dft", "known_error": "In our tests on 11 semiconductors with no atom heavier than tellurium, r²SCAN's split-off energies were typically 5% under the measured ones (in Carrier and Wei, arXiv:cond-mat/0403409), while its gaps are usually too narrow, and its spin splittings have had only one test against measurement (Sakano et al., arXiv:1205.3005)."}, "notes": ["The bands, and so the gap, were made self-consistent with spin–orbit coupling, with no atom moved.", "The crystal has an inversion, which with time reversal keeps every level twofold, so no band's spins are split.", "Coordinates of k are in the reciprocal axes of the conventional cell.", "The remaining notes are on the crystal's structure and ground state.", "In a wide-gap oxide of Ti, V, Nb, Ta, Mo or W, the gap in r²SCAN is typically 0 to 15% below the measured edge of absorption, by our tests."], "caution": "The crystal's structure or ground state is in some doubt; see the notes after the results.", "values": {"r²SCAN_gap_without_the_coupling_eV": 4.29, "r²SCAN_gap_with_the_coupling_eV": 4.29, "valence_top_at": "zone-boundary point k = (0, 0, 0.5)", "conduction_bottom_at": "Γ", "valence_spin_splitting_meV": 0, "valence_spin_splitting_coefficient_α_eV_Å": 0, "conduction_spin_splitting_meV": 0, "conduction_spin_splitting_coefficient_α_eV_Å": 0}, "measured": ["Measured on BaMoO4 (I41/a): band gap 4.43 eV (Urbach fit of absorption edge).", "Measured on BaMoO4 (scheelite, I41/a): optical gap 4.3 eV (powder, solid-state synthesis at 900 C, crystallite size 154 nm, UV-Vis absorption).", "Measured on BaMoO4 (scheelite, I41/a): optical gap 4.47 eV (powder, ball-milled 30 min at 850 rpm, crystallite size 27 nm, UV-Vis absorption)."], "structure": {"cell": {"a": 10.31, "b": 11.833, "c": 7.429, "beta": 83.18}, "sites": [["Ba", "4g", 0, 0.1971, 0], ["Ba", "4i", 0.3182, 0, 0.3434], ["Mo", "4h", 0, 0.207, 0.5], ["Mo", "4i", 0.2991, 0, 0.8743], ["O", "4i", 0.1309, 0, -0.1541], ["O", "4i", 0.4007, 0, 0.6667], ["O", "8j", 0.1023, 0.1259, 0.3418], ["O", "8j", 0.0912, 0.2875, 0.6417], ["O", "8j", 0.1686, 0.3797, -0.0029]], "relaxed_in": "r²SCAN", "starting_structure": "a guess, made by putting other elements into another crystal's structure, and relaxing or resizing it with learned potentials"}, "ground_state": {"method": "r²SCAN", "program": "dft", "energy_above_hull_meV_per_atom": 65, "magnetic_order": "none"}, "notes_on_the_results": {"notes": ["Without the coupling, neither edge is a threefold level that lies clear of the other bands, so no split-off energy is given.", "The remaining notes are on the crystal's structure and ground state.", "The crystal's relaxation moved far from the starting structure.", "The crystal lies 65 meV per atom above another structure of this formula, a measured one (COD 2300459) in space group I4_1/a."]}, "run_times": {"this_property": ["r²SCAN+SOC single point with band energies (24 atoms, 24 k-points, with a search for the band edges over many further k-points): 33 s on 16 vCPUs (AMD EPYC)."]}}